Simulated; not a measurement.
{"formula": "Fe6NiPt5", "space_group": "Immm", "property": "magnetocrystalline anisotropy and orbital moments", "method": {"name": "r²SCAN with spin–orbit coupling, in the projected form, by second variation, summed by tetrahedra, without the spins' canting", "program": "dft", "known_error": "On 20 ferromagnetic metals in our tests, given their measured structures and orders, it had the measured easy direction for 16 and the anisotropy constant within a factor of two for 10, but another order can reverse its sign. r²SCAN has no unique form for spins that can tilt. On 60 random magnets with small cells, in the DFT code but with smearing, older PAW data and coarser k-meshes, the spin–orbit part in its multicollinear form, which we trust less, differed from the projected form's by a median of 21%, and had the other sign for 6."}, "notes": ["The anisotropy field is 2K/M, the magnetic hardness is √(K/μ₀M²), and the bound on the energy product is for a coercivity as large as that field.", "With so heavy an element, second variation can be a third off a self-consistent result.", "The anisotropy is for 0 K, and includes the dipolar energy. We haven't tested the orbital moments against measurements.", "An element's sites are numbered as they come in the structure.", "The remaining notes are on the crystal's structure and ground state.", "r²SCAN puts the magnetic metals Cr, Fe and Co too low in energy beside many of their compounds, so one that has been made can seem unstable, most of all where that element is among its competing phases.", "r²SCAN can give a metal moments that are too large, or that the real one lacks, and can choose the wrong order."], "values": {"anisotropy_constant_MJ_per_m3": 9.32, "anisotropy_energy_meV_per_magnetic_atom": 1.3, "easy_axis": "b", "hard_axis": "c", "direction_is_clear_of_the_k_point_error": true, "anisotropy_field_T": 15, "magnetic_hardness_parameter": 2.22, "bound_on_the_energy_product_kJ_per_m3": 475, "spin_magnetisation_T": 1.55, "orbital_moments_μB": {"spins along b": {"Fe1": 0.064, "Fe2": 0.069, "Ni": 0.013, "Pt1": 0.073, "Pt2": 0.087, "Pt3": 0.075}, "spins along a": {"Fe1": 0.067, "Fe2": 0.07, "Ni": 0.033, "Pt1": 0.084, "Pt2": 0.087, "Pt3": 0.079}}}, "structure": {"cell": {"a": 3.809, "b": 7.429, "c": 11.453}, "sites": [["Fe", "4g", 0, 0.2462, 0], ["Fe", "8l", 0, 0.2527, 0.3363], ["Ni", "2b", 0, 0.5, 0.5], ["Pt", "2c", 0.5, 0.5, 0], ["Pt", "4i", 0, 0, 0.1601], ["Pt", "4j", 0.5, 0, 0.3313]], "relaxed_in": "r²SCAN", "starting_structure": "a calculated one from the Alexandria database"}, "ground_state": {"method": "r²SCAN", "program": "dft", "energy_above_hull_meV_per_atom": 8, "magnetic_order": "ferromagnetic"}, "notes_on_the_results": {"notes": ["Spin–orbit coupling is added to the collinear state by second variation. In r²SCAN the spin moments within atomic spheres are Fe1 3.22, Fe2 3.25, Ni 0.86, Pt1 0.41, Pt2 0.41, Pt3 0.40 μB. The magnetic atoms are taken to be those of Fe1, Fe2 and Ni.", "The easiest direction is b. Spins along a cost 1.35 meV per magnetic atom more, and along c, the hardest, 1.47. The barrier between the first two is K = 9.32 MJ/m³, to within about 0.26 from the k-points and how they are summed.", "In meV per magnetic atom, the energy along a less that along b is made of +1.35 from spin–orbit coupling in second variation with smearing, +0.03 from removing the smearing and −0.04 from the dipolar fields between the atoms (without a sample's shape). Half the change in each element's spin–orbit energy is Fe −0.28, Ni −0.01, Pt +1.52. That splits what two elements cause together equally between them, and would add up to the first part if second order were exact.", "Orbital moments are means over a site's atoms, projected on orthogonalised (Löwdin) atomic orbitals, in second variation, and positive where parallel to the atom's spin.", "The dipolar part is summed over the spin density of the run without spin–orbit coupling. It leaves out each atom's field on itself, taking an atom to be all the points that lie nearest to it. With touching spheres as the atoms, it would be −0.03 meV per magnetic atom, in place of −0.04.", "In its projected form, r²SCAN sees the spin density only along the direction that is being tested, so a tilt of the spins away from that direction has no exchange field. Symmetry lets the spins cant when they lie along some of these directions. The projected form leaves out the energy of that canting, which can exceed the whole anisotropy, and reverse its sign.", "The finest k-mesh has 3,000 points. The directions' energies are summed on it by tetrahedra, which have no smearing but converge more slowly with the k-mesh. The density, the spin and orbital moments and the elements' shares have a Gaussian smearing of 0.1 eV. The PAW data and the cutoff, of 627 eV, are the defaults of the DFT code."]}, "run_times": {"this_property": ["r²SCAN single point (12 atoms, 375 k-points, spin-polarised): 40 s on 8 vCPUs (Intel Xeon).", "NumPy and SciPy, dipolar sum over the spin density: 5 s on 8 vCPUs (Intel Xeon).", "r²SCAN single point with force-theorem magnetic anisotropy, continued from the converged state (12 atoms, 375 k-points, 3,000-point k-mesh for the non-self-consistent bands, spin-polarised): 13 min on 8 vCPUs (Intel Xeon).", "Together these used 1.8 vCPU-hours."]}}